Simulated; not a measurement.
{"series": "On β-PbF₂(111), one Pb atom takes one OCH₃ after another", "what_changes": "their number", "about": "These values are gathered from the members' own records, and the series may have further members that aren't given here. A pair of members is compared in the methods that have both. The methods disagree on it if two put it in opposite orders, each by more than any stated margin, and it's otherwise too close to tell if one is within that margin. Signs are counted likewise. A percentage is null where the mean size is within the margin. Agreement between methods doesn't show that they're right.", "quantities": [{"quantity": "the energy to take up the last ligand from its acid, in eV", "methods_and_checks": ["A model of a step in thermal atomic layer etching. Materials and reagents are varied systematically, so this pair needn't be a known or workable etch. Each value is the energy of its equation's right side less the left, so a large positive one is a very unfavourable step. What isn't in square brackets is a gas. Each gas is the one written molecule, though some would condense or form dimers, as those of Al and Ga do strongly. Plane-wave PAW DFT, with no zero-point terms. Learned potentials proposed the structures, r²SCAN+rVV10 converged them, and any other method is a single point on those. RPBE has no dispersion term, so can put a state that dispersion binds, as it does a large adsorbed molecule, far too high. This sort missed our check against the temperatures at which chlorosilanes and TiCl₄ begin to etch fluoride powders, which tests only an order. Over 17 cases, the energy of an atom's whole removal from one flat face in r²SCAN+rVV10 put 28 of 38 like pairs (74%) in the measured order, where the mark was 75% and chance gives 50%. Those cases rest on seven slabs, and no other ligand or sort of surface was tested. With two or more ligands on the atom, one search alone can miss a far lower form. "], "members": [{"member": "1", "note": "[surface] + CH₃OH → [Pb with 1 OCH₃] + HF. With 1 OCH₃, 1 of the surface's own F has gone to a new site, and that state's energy includes this, on which the methods can differ much. With a first anionic ligand this site rebuilds locally, which in three cases gained only 0.1 to 0.2 eV in r²SCAN+rVV10. The other methods probably differ mostly over that, and not over the exchange. The vacancy rebuilds likewise. The whole face can rebuild to a lower form. Its own record lists a doubt.", "r²SCAN+rVV10": 0.52, "HSE06-D3(BJ)": 0.85, "rev-vdW-DF2": 1.09, "RPBE": 1.9, "ωB97M-V": 0.57}, {"member": "2", "note": "[Pb with 1 OCH₃] + CH₃OH → [Pb with 2 OCH₃] + HF. With 1 OCH₃, 1 of the surface's own F has gone to a new site, and that state's energy includes this, on which the methods can differ much. With 2 OCH₃, 1 of the surface's own F has gone to a new site, and that state's energy includes this, on which the methods can differ much. With a first anionic ligand this site rebuilds locally, which in three cases gained only 0.1 to 0.2 eV in r²SCAN+rVV10. The other methods probably differ mostly over that, and not over the exchange. The vacancy rebuilds likewise. The whole face can rebuild to a lower form. Its own record lists a doubt.", "r²SCAN+rVV10": 0.66, "HSE06-D3(BJ)": 0.57, "rev-vdW-DF2": 0.6, "RPBE": 0.81, "ωB97M-V": 0.66}], "agreement": {"margin": 0.03, "all methods but RPBE": {"on_each_member's_sign": {"agree": 2, "disagree": 0}, "on_each_pair's_order": {"agree": 0, "disagree": 1}}, "all methods": {"on_each_member's_sign": {"agree": 2, "disagree": 0}, "on_each_pair's_order": {"agree": 0, "disagree": 1}}, "HSE06-D3(BJ) against r²SCAN+rVV10": {"on_each_member's_sign": {"agree": 2, "disagree": 0}, "on_each_pair's_order": {"agree": 0, "disagree": 1}, "mean_difference": 0.12, "mean_absolute_difference_as_percent_of_the_mean_size": 35.6, "mean_absolute_difference_in_changes_between_members_as_percent_of_their_mean_size": 300.0}, "rev-vdW-DF2 against r²SCAN+rVV10": {"on_each_member's_sign": {"agree": 2, "disagree": 0}, "on_each_pair's_order": {"agree": 0, "disagree": 1}, "mean_difference": 0.255, "mean_absolute_difference_as_percent_of_the_mean_size": 53.4, "mean_absolute_difference_in_changes_between_members_as_percent_of_their_mean_size": 450.0}, "ωB97M-V against r²SCAN+rVV10": {"on_each_member's_sign": {"agree": 2, "disagree": 0}, "on_each_pair's_order": {"agree": 1, "disagree": 0}, "mean_difference": 0.025, "mean_absolute_difference_as_percent_of_the_mean_size": 4.2, "mean_absolute_difference_in_changes_between_members_as_percent_of_their_mean_size": 35.7}, "RPBE against r²SCAN+rVV10": {"on_each_member's_sign": {"agree": 2, "disagree": 0}, "on_each_pair's_order": {"agree": 0, "disagree": 1}, "mean_difference": 0.765, "mean_absolute_difference_as_percent_of_the_mean_size": 129.7, "mean_absolute_difference_in_changes_between_members_as_percent_of_their_mean_size": 878.6}}}, {"quantity": "the energy for the atom to leave with its ligands, in eV", "methods_and_checks": ["A model of a step in thermal atomic layer etching. Materials and reagents are varied systematically, so this pair needn't be a known or workable etch. Each value is the energy of its equation's right side less the left, so a large positive one is a very unfavourable step. What isn't in square brackets is a gas. Each gas is the one written molecule, though some would condense or form dimers, as those of Al and Ga do strongly. Plane-wave PAW DFT, with no zero-point terms. Learned potentials proposed the structures, r²SCAN+rVV10 converged them, and any other method is a single point on those. RPBE has no dispersion term, so can put a state that dispersion binds, as it does a large adsorbed molecule, far too high. This sort missed our check against the temperatures at which chlorosilanes and TiCl₄ begin to etch fluoride powders, which tests only an order. Over 17 cases, the energy of an atom's whole removal from one flat face in r²SCAN+rVV10 put 28 of 38 like pairs (74%) in the measured order, where the mark was 75% and chance gives 50%. Those cases rest on seven slabs, and no other ligand or sort of surface was tested. With two or more ligands on the atom, one search alone can miss a far lower form. "], "members": [{"member": "1", "note": "[Pb with 1 OCH₃] → [vacancy] + PbF(OCH₃). With 1 OCH₃, 1 of the surface's own F has gone to a new site, and that state's energy includes this, on which the methods can differ much. With a first anionic ligand this site rebuilds locally, which in three cases gained only 0.1 to 0.2 eV in r²SCAN+rVV10. The other methods probably differ mostly over that, and not over the exchange. The vacancy rebuilds likewise. The whole face can rebuild to a lower form. Its own record lists a doubt.", "r²SCAN+rVV10": 2.76, "HSE06-D3(BJ)": 2.79, "rev-vdW-DF2": 2.62, "RPBE": 1.52, "ωB97M-V": 2.78}, {"member": "2", "note": "[Pb with 2 OCH₃] → [vacancy] + Pb(OCH₃)₂. With 2 OCH₃, 1 of the surface's own F has gone to a new site, and that state's energy includes this, on which the methods can differ much. With a first anionic ligand this site rebuilds locally, which in three cases gained only 0.1 to 0.2 eV in r²SCAN+rVV10. The other methods probably differ mostly over that, and not over the exchange. The vacancy rebuilds likewise. The whole face can rebuild to a lower form. Its own record lists a doubt.", "r²SCAN+rVV10": 2.66, "HSE06-D3(BJ)": 2.75, "rev-vdW-DF2": 2.55, "RPBE": 1.33, "ωB97M-V": 2.71}], "agreement": {"margin": 0.03, "all methods but RPBE": {"on_each_member's_sign": {"agree": 2, "disagree": 0}, "on_each_pair's_order": {"agree": 1, "disagree": 0}}, "all methods": {"on_each_member's_sign": {"agree": 2, "disagree": 0}, "on_each_pair's_order": {"agree": 1, "disagree": 0}}, "HSE06-D3(BJ) against r²SCAN+rVV10": {"on_each_member's_sign": {"agree": 2, "disagree": 0}, "on_each_pair's_order": {"agree": 1, "disagree": 0}, "mean_difference": 0.06, "mean_absolute_difference_as_percent_of_the_mean_size": 2.2, "mean_absolute_difference_in_changes_between_members_as_percent_of_their_mean_size": 60.0}, "rev-vdW-DF2 against r²SCAN+rVV10": {"on_each_member's_sign": {"agree": 2, "disagree": 0}, "on_each_pair's_order": {"agree": 1, "disagree": 0}, "mean_difference": -0.125, "mean_absolute_difference_as_percent_of_the_mean_size": 4.6, "mean_absolute_difference_in_changes_between_members_as_percent_of_their_mean_size": 30.0}, "ωB97M-V against r²SCAN+rVV10": {"on_each_member's_sign": {"agree": 2, "disagree": 0}, "on_each_pair's_order": {"agree": 1, "disagree": 0}, "mean_difference": 0.035, "mean_absolute_difference_as_percent_of_the_mean_size": 1.3, "mean_absolute_difference_in_changes_between_members_as_percent_of_their_mean_size": 30.0}, "RPBE against r²SCAN+rVV10": {"on_each_member's_sign": {"agree": 2, "disagree": 0}, "on_each_pair's_order": {"agree": 1, "disagree": 0}, "mean_difference": -1.28, "mean_absolute_difference_as_percent_of_the_mean_size": 47.4, "mean_absolute_difference_in_changes_between_members_as_percent_of_their_mean_size": 90.0}}}, {"quantity": "the energy of the whole removal from this site, in eV", "methods_and_checks": ["A model of a step in thermal atomic layer etching. Materials and reagents are varied systematically, so this pair needn't be a known or workable etch. Each value is the energy of its equation's right side less the left, so a large positive one is a very unfavourable step. What isn't in square brackets is a gas. Each gas is the one written molecule, though some would condense or form dimers, as those of Al and Ga do strongly. Plane-wave PAW DFT, with no zero-point terms. Learned potentials proposed the structures, r²SCAN+rVV10 converged them, and any other method is a single point on those. RPBE has no dispersion term, so can put a state that dispersion binds, as it does a large adsorbed molecule, far too high. This sort missed our check against the temperatures at which chlorosilanes and TiCl₄ begin to etch fluoride powders, which tests only an order. Over 17 cases, the energy of an atom's whole removal from one flat face in r²SCAN+rVV10 put 28 of 38 like pairs (74%) in the measured order, where the mark was 75% and chance gives 50%. Those cases rest on seven slabs, and no other ligand or sort of surface was tested. With two or more ligands on the atom, one search alone can miss a far lower form. "], "members": [{"member": "1", "note": "[surface] + CH₃OH → [vacancy] + PbF(OCH₃) + HF. With a first anionic ligand this site rebuilds locally, which in three cases gained only 0.1 to 0.2 eV in r²SCAN+rVV10. The other methods probably differ mostly over that, and not over the exchange. The vacancy rebuilds likewise. The whole face can rebuild to a lower form. Its own record lists a doubt.", "r²SCAN+rVV10": 3.28, "HSE06-D3(BJ)": 3.63, "rev-vdW-DF2": 3.71, "RPBE": 3.42, "ωB97M-V": 3.35}, {"member": "2", "note": "[surface] + 2 CH₃OH → [vacancy] + Pb(OCH₃)₂ + 2 HF. With a first anionic ligand this site rebuilds locally, which in three cases gained only 0.1 to 0.2 eV in r²SCAN+rVV10. The other methods probably differ mostly over that, and not over the exchange. The vacancy rebuilds likewise. The whole face can rebuild to a lower form. Its own record lists a doubt.", "r²SCAN+rVV10": 3.84, "HSE06-D3(BJ)": 4.17, "rev-vdW-DF2": 4.24, "RPBE": 4.04, "ωB97M-V": 3.94}], "agreement": {"margin": 0.03, "all methods but RPBE": {"on_each_member's_sign": {"agree": 2, "disagree": 0}, "on_each_pair's_order": {"agree": 1, "disagree": 0}}, "all methods": {"on_each_member's_sign": {"agree": 2, "disagree": 0}, "on_each_pair's_order": {"agree": 1, "disagree": 0}}, "HSE06-D3(BJ) against r²SCAN+rVV10": {"on_each_member's_sign": {"agree": 2, "disagree": 0}, "on_each_pair's_order": {"agree": 1, "disagree": 0}, "mean_difference": 0.34, "mean_absolute_difference_as_percent_of_the_mean_size": 9.6, "mean_absolute_difference_in_changes_between_members_as_percent_of_their_mean_size": 3.6}, "rev-vdW-DF2 against r²SCAN+rVV10": {"on_each_member's_sign": {"agree": 2, "disagree": 0}, "on_each_pair's_order": {"agree": 1, "disagree": 0}, "mean_difference": 0.415, "mean_absolute_difference_as_percent_of_the_mean_size": 11.7, "mean_absolute_difference_in_changes_between_members_as_percent_of_their_mean_size": 5.4}, "ωB97M-V against r²SCAN+rVV10": {"on_each_member's_sign": {"agree": 2, "disagree": 0}, "on_each_pair's_order": {"agree": 1, "disagree": 0}, "mean_difference": 0.085, "mean_absolute_difference_as_percent_of_the_mean_size": 2.4, "mean_absolute_difference_in_changes_between_members_as_percent_of_their_mean_size": 5.4}, "RPBE against r²SCAN+rVV10": {"on_each_member's_sign": {"agree": 2, "disagree": 0}, "on_each_pair's_order": {"agree": 1, "disagree": 0}, "mean_difference": 0.17, "mean_absolute_difference_as_percent_of_the_mean_size": 4.8, "mean_absolute_difference_in_changes_between_members_as_percent_of_their_mean_size": 10.7}}}, {"quantity": "the energy of the whole removal from the bulk crystal, in eV", "methods_and_checks": ["A model of a step in thermal atomic layer etching. Materials and reagents are varied systematically, so this pair needn't be a known or workable etch. Each value is the energy of its equation's right side less the left, so a large positive one is a very unfavourable step. What isn't in square brackets is a gas. Each gas is the one written molecule, though some would condense or form dimers, as those of Al and Ga do strongly. Plane-wave PAW DFT, with no zero-point terms. Learned potentials proposed the structures, r²SCAN+rVV10 converged them, and any other method is a single point on those. RPBE has no dispersion term, so can put a state that dispersion binds, as it does a large adsorbed molecule, far too high. This sort missed our check against the temperatures at which chlorosilanes and TiCl₄ begin to etch fluoride powders, which tests only an order. Over 17 cases, the energy of an atom's whole removal from one flat face in r²SCAN+rVV10 put 28 of 38 like pairs (74%) in the measured order, where the mark was 75% and chance gives 50%. Those cases rest on seven slabs, and no other ligand or sort of surface was tested. With two or more ligands on the atom, one search alone can miss a far lower form. "], "members": [{"member": "1", "note": "[Pb's share of the crystal] + CH₃OH → PbF(OCH₃) + HF. Its own record lists a doubt.", "r²SCAN+rVV10": 3.01, "HSE06-D3(BJ)": 2.89, "rev-vdW-DF2": 2.68, "RPBE": 1.89, "ωB97M-V": 2.98}, {"member": "2", "note": "[Pb's share of the crystal] + 2 CH₃OH → Pb(OCH₃)₂ + 2 HF. Its own record lists a doubt.", "r²SCAN+rVV10": 3.57, "HSE06-D3(BJ)": 3.43, "rev-vdW-DF2": 3.22, "RPBE": 2.51, "ωB97M-V": 3.56}], "agreement": {"margin": 0.03, "all methods but RPBE": {"on_each_member's_sign": {"agree": 2, "disagree": 0}, "on_each_pair's_order": {"agree": 1, "disagree": 0}}, "all methods": {"on_each_member's_sign": {"agree": 2, "disagree": 0}, "on_each_pair's_order": {"agree": 1, "disagree": 0}}, "HSE06-D3(BJ) against r²SCAN+rVV10": {"on_each_member's_sign": {"agree": 2, "disagree": 0}, "on_each_pair's_order": {"agree": 1, "disagree": 0}, "mean_difference": -0.13, "mean_absolute_difference_as_percent_of_the_mean_size": 4.0, "mean_absolute_difference_in_changes_between_members_as_percent_of_their_mean_size": 3.6}, "rev-vdW-DF2 against r²SCAN+rVV10": {"on_each_member's_sign": {"agree": 2, "disagree": 0}, "on_each_pair's_order": {"agree": 1, "disagree": 0}, "mean_difference": -0.34, "mean_absolute_difference_as_percent_of_the_mean_size": 10.3, "mean_absolute_difference_in_changes_between_members_as_percent_of_their_mean_size": 3.6}, "ωB97M-V against r²SCAN+rVV10": {"on_each_member's_sign": {"agree": 2, "disagree": 0}, "on_each_pair's_order": {"agree": 1, "disagree": 0}, "mean_difference": -0.02, "mean_absolute_difference_as_percent_of_the_mean_size": 0.6, "mean_absolute_difference_in_changes_between_members_as_percent_of_their_mean_size": 3.6}, "RPBE against r²SCAN+rVV10": {"on_each_member's_sign": {"agree": 2, "disagree": 0}, "on_each_pair's_order": {"agree": 1, "disagree": 0}, "mean_difference": -1.09, "mean_absolute_difference_as_percent_of_the_mean_size": 33.1, "mean_absolute_difference_in_changes_between_members_as_percent_of_their_mean_size": 10.7}}}, {"quantity": "the energy to take up the last ligand from another reagent, in eV", "methods_and_checks": ["A model of a step in thermal atomic layer etching. Materials and reagents are varied systematically, so this pair needn't be a known or workable etch. Each value is the energy of its equation's right side less the left, so a large positive one is a very unfavourable step. What isn't in square brackets is a gas. Each gas is the one written molecule, though some would condense or form dimers, as those of Al and Ga do strongly. Plane-wave PAW DFT, with no zero-point terms. Learned potentials proposed the structures, r²SCAN+rVV10 converged them, and any other method is a single point on those. RPBE has no dispersion term, so can put a state that dispersion binds, as it does a large adsorbed molecule, far too high. This sort missed our check against the temperatures at which chlorosilanes and TiCl₄ begin to etch fluoride powders, which tests only an order. Over 17 cases, the energy of an atom's whole removal from one flat face in r²SCAN+rVV10 put 28 of 38 like pairs (74%) in the measured order, where the mark was 75% and chance gives 50%. Those cases rest on seven slabs, and no other ligand or sort of surface was tested. With two or more ligands on the atom, one search alone can miss a far lower form. "], "members": [{"member": "1", "note": "[surface] + Si(CH₃)₃(OCH₃) → [Pb with 1 OCH₃] + SiF(CH₃)₃. With 1 OCH₃, 1 of the surface's own F has gone to a new site, and that state's energy includes this, on which the methods can differ much. With a first anionic ligand this site rebuilds locally, which in three cases gained only 0.1 to 0.2 eV in r²SCAN+rVV10. The other methods probably differ mostly over that, and not over the exchange. The vacancy rebuilds likewise. The whole face can rebuild to a lower form. Its own record lists a doubt.", "r²SCAN+rVV10": -0.03, "HSE06-D3(BJ)": 0.34, "rev-vdW-DF2": 0.59, "RPBE": 1.29, "ωB97M-V": 0.05}, {"member": "2", "note": "[Pb with 1 OCH₃] + Si(CH₃)₃(OCH₃) → [Pb with 2 OCH₃] + SiF(CH₃)₃. With 1 OCH₃, 1 of the surface's own F has gone to a new site, and that state's energy includes this, on which the methods can differ much. With 2 OCH₃, 1 of the surface's own F has gone to a new site, and that state's energy includes this, on which the methods can differ much. With a first anionic ligand this site rebuilds locally, which in three cases gained only 0.1 to 0.2 eV in r²SCAN+rVV10. The other methods probably differ mostly over that, and not over the exchange. The vacancy rebuilds likewise. The whole face can rebuild to a lower form. Its own record lists a doubt.", "r²SCAN+rVV10": 0.12, "HSE06-D3(BJ)": 0.06, "rev-vdW-DF2": 0.1, "RPBE": 0.19, "ωB97M-V": 0.14}], "agreement": {"margin": 0.03, "all methods but RPBE": {"on_each_member's_sign": {"agree": 1, "disagree": 0, "too_close_to_tell": 1}, "on_each_pair's_order": {"agree": 0, "disagree": 1}}, "all methods": {"on_each_member's_sign": {"agree": 1, "disagree": 0, "too_close_to_tell": 1}, "on_each_pair's_order": {"agree": 0, "disagree": 1}}, "HSE06-D3(BJ) against r²SCAN+rVV10": {"on_each_member's_sign": {"agree": 1, "disagree": 0, "too_close_to_tell": 1}, "on_each_pair's_order": {"agree": 0, "disagree": 1}, "mean_difference": 0.155, "mean_absolute_difference_as_percent_of_the_mean_size": 286.7, "mean_absolute_difference_in_changes_between_members_as_percent_of_their_mean_size": 286.7}, "rev-vdW-DF2 against r²SCAN+rVV10": {"on_each_member's_sign": {"agree": 1, "disagree": 0, "too_close_to_tell": 1}, "on_each_pair's_order": {"agree": 0, "disagree": 1}, "mean_difference": 0.3, "mean_absolute_difference_as_percent_of_the_mean_size": 426.7, "mean_absolute_difference_in_changes_between_members_as_percent_of_their_mean_size": 426.7}, "ωB97M-V against r²SCAN+rVV10": {"on_each_member's_sign": {"agree": 1, "disagree": 0, "too_close_to_tell": 1}, "on_each_pair's_order": {"agree": 1, "disagree": 0}, "mean_difference": 0.05, "mean_absolute_difference_as_percent_of_the_mean_size": 66.7, "mean_absolute_difference_in_changes_between_members_as_percent_of_their_mean_size": 40.0}, "RPBE against r²SCAN+rVV10": {"on_each_member's_sign": {"agree": 1, "disagree": 0, "too_close_to_tell": 1}, "on_each_pair's_order": {"agree": 0, "disagree": 1}, "mean_difference": 0.695, "mean_absolute_difference_as_percent_of_the_mean_size": 926.7, "mean_absolute_difference_in_changes_between_members_as_percent_of_their_mean_size": 833.3}}}, {"quantity": "the energy of the whole removal from this site by that reagent, in eV", "methods_and_checks": ["A model of a step in thermal atomic layer etching. Materials and reagents are varied systematically, so this pair needn't be a known or workable etch. Each value is the energy of its equation's right side less the left, so a large positive one is a very unfavourable step. What isn't in square brackets is a gas. Each gas is the one written molecule, though some would condense or form dimers, as those of Al and Ga do strongly. Plane-wave PAW DFT, with no zero-point terms. Learned potentials proposed the structures, r²SCAN+rVV10 converged them, and any other method is a single point on those. RPBE has no dispersion term, so can put a state that dispersion binds, as it does a large adsorbed molecule, far too high. This sort missed our check against the temperatures at which chlorosilanes and TiCl₄ begin to etch fluoride powders, which tests only an order. Over 17 cases, the energy of an atom's whole removal from one flat face in r²SCAN+rVV10 put 28 of 38 like pairs (74%) in the measured order, where the mark was 75% and chance gives 50%. Those cases rest on seven slabs, and no other ligand or sort of surface was tested. With two or more ligands on the atom, one search alone can miss a far lower form. "], "members": [{"member": "1", "note": "[surface] + Si(CH₃)₃(OCH₃) → [vacancy] + PbF(OCH₃) + SiF(CH₃)₃. With a first anionic ligand this site rebuilds locally, which in three cases gained only 0.1 to 0.2 eV in r²SCAN+rVV10. The other methods probably differ mostly over that, and not over the exchange. The vacancy rebuilds likewise. The whole face can rebuild to a lower form. Its own record lists a doubt.", "r²SCAN+rVV10": 2.73, "HSE06-D3(BJ)": 3.12, "rev-vdW-DF2": 3.21, "RPBE": 2.81, "ωB97M-V": 2.84}, {"member": "2", "note": "[surface] + 2 Si(CH₃)₃(OCH₃) → [vacancy] + Pb(OCH₃)₂ + 2 SiF(CH₃)₃. With a first anionic ligand this site rebuilds locally, which in three cases gained only 0.1 to 0.2 eV in r²SCAN+rVV10. The other methods probably differ mostly over that, and not over the exchange. The vacancy rebuilds likewise. The whole face can rebuild to a lower form. Its own record lists a doubt.", "r²SCAN+rVV10": 2.74, "HSE06-D3(BJ)": 3.15, "rev-vdW-DF2": 3.24, "RPBE": 2.81, "ωB97M-V": 2.9}], "agreement": {"margin": 0.03, "all methods but RPBE": {"on_each_member's_sign": {"agree": 2, "disagree": 0}, "on_each_pair's_order": {"agree": 0, "disagree": 0, "too_close_to_tell": 1}}, "all methods": {"on_each_member's_sign": {"agree": 2, "disagree": 0}, "on_each_pair's_order": {"agree": 0, "disagree": 0, "too_close_to_tell": 1}}, "HSE06-D3(BJ) against r²SCAN+rVV10": {"on_each_member's_sign": {"agree": 2, "disagree": 0}, "on_each_pair's_order": {"agree": 0, "disagree": 0, "too_close_to_tell": 1}, "mean_difference": 0.4, "mean_absolute_difference_as_percent_of_the_mean_size": 14.6, "mean_absolute_difference_in_changes_between_members_as_percent_of_their_mean_size": null}, "rev-vdW-DF2 against r²SCAN+rVV10": {"on_each_member's_sign": {"agree": 2, "disagree": 0}, "on_each_pair's_order": {"agree": 0, "disagree": 0, "too_close_to_tell": 1}, "mean_difference": 0.49, "mean_absolute_difference_as_percent_of_the_mean_size": 17.9, "mean_absolute_difference_in_changes_between_members_as_percent_of_their_mean_size": null}, "ωB97M-V against r²SCAN+rVV10": {"on_each_member's_sign": {"agree": 2, "disagree": 0}, "on_each_pair's_order": {"agree": 0, "disagree": 0, "too_close_to_tell": 1}, "mean_difference": 0.135, "mean_absolute_difference_as_percent_of_the_mean_size": 4.9, "mean_absolute_difference_in_changes_between_members_as_percent_of_their_mean_size": null}, "RPBE against r²SCAN+rVV10": {"on_each_member's_sign": {"agree": 2, "disagree": 0}, "on_each_pair's_order": {"agree": 0, "disagree": 0, "too_close_to_tell": 1}, "mean_difference": 0.075, "mean_absolute_difference_as_percent_of_the_mean_size": 2.7, "mean_absolute_difference_in_changes_between_members_as_percent_of_their_mean_size": null}}}]}